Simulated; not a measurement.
{"formula": "ZnPdF6", "space_group": "R-3", "property": "point defect", "of": {"defect": "interstitial F"}, "method": {"name": "HSE06 supercell at one k-point, with the atoms held where r²SCAN left them after a search in PBEsol, and corrected for its size", "program": "VASP 6.6.1, with our DFT code for the band gap and the permittivities, and pydefect 0.10.1 for the correction"}, "notes": ["Charges from +1 to −1 were calculated, in a supercell of 64 atoms whose images lie 9.9 Å apart. There, at one mean-value k-point, away from Γ, VASP relaxed eleven defect structures with PBEsol, and then, with r²SCAN, the best at each charge that the defect held. A relaxation stops, often at its first step in the second functional, once it is predicted to gain under 4 meV more in the first or 8 meV in the second, and that gain is counted. One that runs out of steps may have up to 50 meV left. The size correction (after Kumagai and Oba) uses a static permittivity of 6.0 to 7.0 by axis.", "Each charge's spin was chosen at a k-point that splits degenerate levels, and in PBEsol unless another came close there, so a higher one may be the true one. Only its likeliest places were calculated, so a lower one may have been missed. Only the nearest neighbours are listed, so longer bonds may be left out.", "In such a compound of Pd, HSE06's gap may be too wide as well as too narrow, and the levels' depths err with it.", "The remaining notes are on the crystal's structure and ground state.", "In our tests on compounds of Rh, Ir, Pd, Pt or Au with oxygen or a halogen, the gap in r²SCAN was typically 30 to 50% narrower than HSE06's, which may itself be too wide."], "caution": "Some of these results are doubtful; see the notes after them.", "values": {"host_band_gap_eV": 3.87, "stable_charges": [1, 0, -1], "transition_levels": [{"charges": "+1/0", "above_valence_band_eV": 0.31, "below_conduction_band_eV": 3.56}, {"charges": "0/-1", "above_valence_band_eV": 2.98, "below_conduction_band_eV": 0.89}]}, "structure": {"cell": {"a": 4.954, "c": 13.646}, "sites": [["Zn", "3a", 0, 0, 0], ["Pd", "3b", 0, 0, 0.5], ["F", "18f", 0.0102, 0.3594, 0.2485]], "relaxed_in": "r²SCAN", "starting_structure": "a measured one from the Crystallography Open Database"}, "ground_state": {"method": "r²SCAN", "program": "our DFT code", "energy_above_hull_meV_per_atom": 0, "magnetic_order": "none"}, "notes_on_the_results": {"notes": ["VASP then ran HSE06 on three of the defect's structures and on the perfect cell, with the atoms held. Those are the states that were stable in r²SCAN or might become so, and the hybrid hasn't tested any other charge. The valence-band top is the perfect cell's highest level, moved by r²SCAN's step from its k-point to the true top, and the gap of 3.9 eV is HSE06's by our DFT code.", "As the Fermi level rises through the gap, the defect's charge goes from +1 to 0, then −1. (+1/0) lies 0.31 eV above the valence-band top and 3.56 eV below the conduction-band bottom. (0/−1) lies 2.98 eV above the valence-band top and 0.89 eV below the conduction-band bottom.", "Counting from the valence-band top, the study from r²SCAN's energies, in the same gap, has (+1/0) at 0.86 eV; (0/−1) at 2.88 eV.", "At a charge of −1, it has 1 Zn at 1.87 Å, and one F atom has moved 1.1 Å away from it. At a charge of 0, with one unpaired electron and 73% of the atoms' spin on one F, it has 2 F at 1.94 to 2.05 Å and 1 Zn at 2.27 Å, and one F atom has moved 0.7 Å away from it. At a charge of +1, it has 2 F at 1.74 to 1.79 Å.", "At a charge of +1, HSE06 leaves a force of 1.8 eV/Å, net of any in the perfect cell, on an atom, so that state might gain up to some tenths of an eV by relaxing.", "In r²SCAN another spin lay about as low at a charge of +1. The hybrid wasn't run with that spin, so such a charge may be more stable than it seems here."], "on_the_method": {"known_error": "This sort of defect wasn't checked systematically, but donors' levels deeper than 0.1 eV were 0.3 eV from measured ones on average, and anion vacancies' 0.5 eV."}}, "run_times": {"this_property": ["Our DFT code, r²SCAN single point (8 atoms, 100 k-points): 5 s on 4 vCPUs (AMD EPYC).", "Our DFT code, HSE06 single point with band energies (8 atoms, 100 k-points, bands at 1 k-point): 22 s on 16 vCPUs (AMD EPYC).", "Our DFT code, r²SCAN single point with band energies (8 atoms, 6×6×6 k-mesh, bands at 4 k-points): 6 s on 4 vCPUs (AMD EPYC).", "Our DFT code, r²SCAN DFPT Γ-point phonons, permittivity and Born charges with their ground state (8 atoms, 196 k-points, further k-points of its own for the field's response): 17 s on 16 vCPUs (AMD EPYC).", "pydefect, finite-size charge corrections, 14 runs: 2 to 4 s each on 4 vCPUs, summing to 34 s.", "Its runs, timed or not, include those on the perfect crystal, and the semilocal search for the defect's structures."]}}